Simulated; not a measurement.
{"material": "amorphous SiO₂/largely crystalline HfO₂ with an oxide layer of 75% Sr and 25% In", "family": "dipole layers between amorphous silica and largely crystalline hafnia", "design": {"dopant": "Sr", "codopant": "In", "share": 25}, "added_cations_1e14_per_cm2": {"In": 1.81, "Sr": 5.44}, "method": "Learned potentials made this structure. NEP89 quenched the two films, and PET-MAD relaxed them, and then, with every mass set to 25 u, melted the middle of the stack at 5000 K, held it at 3200 K for 4.5 ps, cooled it to 1400 K in 9 ps and then to 100 K, and relaxed it. r²SCAN at 500 eV (PAW, Γ point, dipole correction) then relaxed it for up to 12 steps, towards 0.12 eV/Å. Atoms tagged 0 stayed where the potentials put them, and those tagged 2 moved as one body. The undoped stacks' and crystalline oxides' values were calculated beforehand in the DFT code, with the same PAW files. A threshold shift is the vacuum step of a blank, which is the same stack with a layer of HfO₂, less this stack's.", "check_against_measurements": "This method missed its check: for six elements, differences between mean shifts were 0.32 V off, where 0.25 was allowed and predicting no change gives 0.44. That supports a large change's direction, and not its size. The other quantities are unchecked. No measured shift was compared for In. Measured with Sr alone, in other stacks: the most negative of five caps of unknown dose (Kirsch et al., Applied Physics Letters, 2008), whose shifts were 0.25 to 0.6 V in size (Sivasubramani et al., VLSI Symposium 2007).", "limits": "There is no silicon channel, gate metal or fixed charge, and the layer was put at the interface by hand. The potentials have no explicit long-range electrostatics. PET-MAD's energies favour large dipoles more than r²SCAN's do, so it probably exaggerates differences between layers. The slab's free faces can set its gap. The melt's height is fixed by an assumed volume for each oxide, which the added thickness mostly repeats.", "note": "This is one small glass. Its step scatters from glass to glass by 0.6 to 1.2 V, depending on the layer, so only the mean of many is a prediction. A state's shares are as the DFT code divides it among the atoms, and another division would give other shares.", "zero_of_the_shifts": "The blank only adds HfO₂ to HfO₂, which should shift nothing, yet its vacuum step lies 0.26 ± 0.05 V from that of the stack with no layer, for an unknown cause. So the zero of these shifts is unsure by about that much, and those from the blank were mostly more negative than the measured ones.", "threshold_shift_of_all_cells_V": {"mean": -1.067, "standard_error": 0.08, "cells": 127, "mean_from_the_stack_with_no_layer": -0.805}, "r2SCAN": {"vacuum_step_hafnia_less_silica_eV": -0.671, "slab_gap_eV": 3.126, "highest_filled_state_shares": {"O": 0.95, "Si": 0.0, "Hf": 0.05, "In": 0.0, "Sr": 0.0}, "lowest_empty_state_shares": {"O": 0.52, "Si": 0.06, "Hf": 0.0, "In": 0.38, "Sr": 0.04}, "threshold_shift_V": -1.154, "largest_force_left_eV_per_angstrom": 0.103, "dopants": {"In": {"effective_coordination_number": 4.14, "oxygen_bond_angstrom": 2.088, "share_of_its_oxygens_on_Si": 0.67, "share_of_its_oxygens_on_Hf": 0.33}, "Sr": {"effective_coordination_number": 5.23, "oxygen_bond_angstrom": 2.535, "share_of_its_oxygens_on_Si": 0.68, "share_of_its_oxygens_on_Hf": 0.4}}, "Si_O_Si_bridges": 40, "oxygens_on_one_Si": 16, "O_O_bonds": 0}, "structure_from_the_learned_potentials": {"cell_angstrom": [10.5, 10.5, 29.0], "elements": "O Si O O O O O O Si Si O O O Si O O O Si O O Si O O O Si Si O Si Si Si Si O O O O O O Si Si O Si O Si O O O O O Si Si O O O Si O O O Si O O Si O Si O O Si Si O O O O O Hf O O O Hf O O O O O O O O O Hf O Hf O O O O O O O Hf O O O O O Hf O Hf O O O Hf O Hf Hf Hf O O O Hf O Hf Hf O O O Hf Hf O Hf O Hf O O Hf O O O Hf O Hf Hf Hf O Hf O O In O O Sr O Sr Sr O O O Sr O Sr O In Sr O", "tags": "11000011000111110101000110110001100010001001010111000100100101010110100021211122221122221212212211122111121222221212111121122122212211111212211111111111111111111", "positions_angstrom": [[8.937, 3.24, 12.045], [0.799, 1.164, 9.322], [7.84, 9.416, 5.679], [8.157, 5.403, 7.469], [1.144, 0.239, 5.926], [3.814, 4.537, 5.667], [6.834, 8.862, 10.302], [6.673, 0.957, 9.825], [5.002, 1.686, 6.202], [2.759, 5.348, 6.629], [5.724, 2.92, 5.456], [4.565, 8.087, 15.11], [4.445, 10.065, 9.749], [3.355, 10.458, 10.899], [6.514, 6.289, 15.579], [5.951, 0.416, 15.204], [7.448, 3.324, 8.977], [10.091, 3.652, 11.024], [1.737, 1.59, 8.048], [3.472, 9.225, 11.968], [8.158, 5.497, 5.841], [0.932, 2.723, 5.728], [3.029, 6.828, 6.048], [9.344, 4.714, 9.935], [8.293, 8.598, 11.113], [9.995, 9.21, 8.732], [9.617, 8.536, 10.122], [2.203, 4.948, 12.32], [6.322, 9.556, 6.245], [4.019, 7.942, 6.663], [8.679, 4.283, 8.519], [5.224, 5.92, 10.074], [8.263, 7.207, 11.909], [1.177, 5.092, 6.528], [6.14, 9.698, 7.863], [0.122, 8.522, 5.683], [2.13, 5.054, 13.938], [4.744, 5.787, 8.525], [5.435, 4.437, 5.91], [9.903, 0.354, 8.781], [5.912, 7.314, 14.506], [5.652, 0.36, 5.585], [0.051, 3.935, 6.306], [4.97, 2.985, 10.011], [9.838, 3.474, 7.701], [3.885, 1.259, 11.781], [8.956, 8.503, 7.719], [1.868, 0.3, 10.284], [3.578, 7.595, 16.336], [6.145, 2.343, 9.104], [4.578, 7.365, 8.1], [5.369, 8.294, 5.832], [9.338, 4.465, 5.352], [7.191, 9.862, 15.329], [8.583, 6.984, 5.441], [2.973, 9.179, 6.573], [0.256, 2.403, 10.2], [1.333, 9.26, 6.53], [5.412, 1.902, 7.747], [5.525, 6.662, 13.068], [9.041, 8.372, 6.097], [7.139, 9.177, 16.778], [1.845, 1.586, 6.428], [8.575, 9.82, 12.1], [5.596, 4.886, 7.472], [4.529, 2.799, 11.595], [6.046, 9.981, 9.432], [3.397, 1.702, 6.019], [0.232, 2.684, 18.312], [3.217, 5.222, 8.212], [0.969, 8.95, 8.086], [6.674, 5.241, 5.212], [6.452, 7.732, 23.362], [1.825, 0.698, 16.586], [10.408, 5.993, 23.735], [0.878, 9.234, 18.873], [7.888, 9.712, 18.537], [9.2, 2.482, 20.161], [2.35, 9.489, 23.783], [5.155, 9.48, 23.732], [2.669, 4.234, 21.959], [10.449, 4.245, 21.772], [9.163, 0.716, 18.04], [8.959, 4.679, 17.878], [2.351, 5.983, 23.777], [7.924, 0.735, 21.971], [6.45, 0.732, 23.359], [7.596, 9.485, 23.788], [0.208, 4.462, 19.492], [10.455, 0.736, 21.775], [9.252, 6.785, 15.742], [10.401, 2.496, 23.726], [2.674, 0.734, 21.968], [3.803, 9.497, 20.016], [5.205, 7.726, 21.774], [7.927, 7.739, 21.978], [8.051, 2.879, 18.435], [2.241, 8.516, 16.155], [6.343, 9.376, 19.745], [5.198, 4.231, 21.766], [2.344, 2.488, 23.778], [4.178, 2.37, 20.138], [5.063, 0.57, 19.667], [9.229, 9.608, 20.164], [2.345, 2.503, 17.877], [10.457, 7.75, 21.783], [1.94, 0.972, 19.216], [7.921, 4.24, 21.966], [3.789, 5.983, 22.249], [7.592, 2.485, 23.777], [9.039, 5.989, 22.262], [1.201, 4.237, 23.355], [2.498, 9.832, 17.913], [5.204, 0.728, 21.771], [6.523, 3.814, 19.155], [5.154, 5.976, 23.727], [5.087, 7.708, 19.532], [6.918, 8.609, 14.266], [10.278, 7.658, 19.617], [7.918, 6.352, 17.132], [5.15, 2.484, 23.724], [2.507, 6.374, 11.662], [7.411, 2.677, 16.504], [1.207, 7.739, 23.366], [1.201, 0.738, 23.36], [4.026, 8.21, 17.798], [3.79, 9.484, 22.254], [7.597, 5.982, 23.786], [9.034, 2.489, 22.252], [4.069, 6.038, 20.11], [10.406, 9.497, 23.746], [3.785, 2.485, 22.248], [4.296, 3.433, 17.544], [4.351, 2.416, 15.081], [4.18, 0.728, 17.77], [5.566, 1.937, 16.614], [6.344, 6.697, 18.482], [6.447, 4.233, 23.354], [0.002, 0.81, 19.595], [9.043, 9.489, 22.266], [2.675, 7.737, 21.97], [4.624, 4.199, 19.465], [2.218, 4.004, 19.249], [9.369, 5.923, 20.248], [3.393, 4.183, 15.325], [8.597, 0.025, 14.905], [8.805, 7.857, 18.283], [3.606, 0.032, 14.413], [1.639, 3.478, 16.252], [0.844, 5.842, 16.253], [7.636, 1.366, 12.715], [0.812, 6.227, 18.676], [6.654, 1.143, 18.511], [3.369, 6.017, 16.337], [10.149, 1.707, 16.013], [3.342, 3.829, 11.945], [9.393, 8.231, 13.835], [5.862, 3.002, 12.429], [4.275, 7.284, 11.505], [7.133, 5.092, 11.669], [0.768, 4.452, 11.757]]}, "structure_after_r2SCAN": {"cell_angstrom": [10.5, 10.5, 29.0], "elements": "O Si O O O O O O Si Si O O O Si O O O Si O O Si O O O Si Si O Si Si Si Si O O O O O O Si Si O Si O Si O O O O O Si Si O O O Si O O O Si O O Si O Si O O Si Si O O O O O Hf O O O Hf O O O O O O O O O Hf O Hf O O O O O O O Hf O O O O O Hf O Hf O O O Hf O Hf Hf Hf O O O Hf O Hf Hf O O O Hf Hf O Hf O Hf O O Hf O O O Hf O Hf Hf Hf O Hf O O In O O Sr O Sr Sr O O O Sr O Sr O In Sr O", "tags": "11000011000111110101000110110001100010001001010111000100100101010110100021211122221122221212212211122111121222221212111121122122212211111212211111111111111111111", "positions_angstrom": [[8.861, 3.196, 12.0], [0.778, 1.182, 9.311], [7.84, 9.416, 5.679], [8.157, 5.403, 7.469], [1.144, 0.239, 5.926], [3.814, 4.537, 5.667], [6.819, 8.866, 10.279], [6.633, 0.968, 9.838], [5.002, 1.686, 6.202], [2.759, 5.348, 6.629], [5.724, 2.92, 5.456], [4.366, 8.088, 14.906], [4.422, 10.041, 9.721], [3.319, 10.462, 10.85], [6.324, 6.288, 15.401], [5.71, 0.431, 14.937], [7.448, 3.324, 8.977], [10.025, 3.646, 11.01], [1.737, 1.59, 8.048], [3.36, 9.224, 11.908], [8.158, 5.497, 5.841], [0.932, 2.723, 5.728], [3.029, 6.828, 6.048], [9.316, 4.734, 9.931], [8.282, 8.616, 11.087], [9.995, 9.21, 8.732], [9.619, 8.526, 10.113], [2.142, 5.003, 12.154], [6.322, 9.556, 6.245], [4.019, 7.942, 6.663], [8.679, 4.283, 8.519], [5.237, 5.915, 10.054], [8.239, 7.246, 11.908], [1.177, 5.092, 6.528], [6.14, 9.698, 7.863], [0.122, 8.522, 5.683], [2.155, 5.292, 13.747], [4.744, 5.787, 8.525], [5.435, 4.437, 5.91], [9.903, 0.354, 8.781], [5.734, 7.331, 14.343], [5.652, 0.36, 5.585], [0.051, 3.935, 6.306], [4.938, 3.007, 9.972], [9.838, 3.474, 7.701], [3.867, 1.262, 11.71], [8.956, 8.503, 7.719], [1.827, 0.306, 10.263], [3.366, 7.601, 16.12], [6.131, 2.36, 9.103], [4.578, 7.365, 8.1], [5.369, 8.294, 5.832], [9.338, 4.465, 5.352], [6.937, 9.879, 15.128], [8.583, 6.984, 5.441], [2.973, 9.179, 6.573], [0.236, 2.426, 10.178], [1.333, 9.26, 6.53], [5.412, 1.902, 7.747], [5.384, 6.652, 12.914], [9.041, 8.372, 6.097], [6.82, 9.199, 16.567], [1.845, 1.586, 6.428], [8.562, 9.875, 12.019], [5.596, 4.886, 7.472], [4.459, 2.827, 11.547], [6.027, 9.986, 9.426], [3.397, 1.702, 6.019], [0.009, 2.67, 18.038], [3.217, 5.222, 8.212], [0.969, 8.95, 8.086], [6.674, 5.241, 5.212], [6.179, 7.77, 23.08], [1.56, 0.677, 16.291], [10.136, 6.032, 23.454], [0.61, 9.258, 18.606], [7.619, 9.744, 18.298], [8.952, 2.53, 19.877], [2.078, 9.528, 23.501], [4.882, 9.519, 23.45], [2.396, 4.272, 21.677], [10.177, 4.283, 21.49], [8.88, 0.752, 17.783], [8.743, 4.651, 17.655], [2.078, 6.022, 23.495], [7.652, 0.773, 21.689], [6.178, 0.771, 23.077], [7.324, 9.524, 23.506], [-0.07, 4.478, 19.221], [10.183, 0.774, 21.493], [9.049, 6.771, 15.588], [10.128, 2.535, 23.444], [2.402, 0.773, 21.686], [3.527, 9.537, 19.742], [4.933, 7.764, 21.492], [7.655, 7.777, 21.696], [7.772, 2.876, 18.175], [2.0, 8.473, 15.899], [6.07, 9.432, 19.5], [4.925, 4.269, 21.484], [2.072, 2.527, 23.496], [3.903, 2.415, 19.843], [4.78, 0.607, 19.394], [8.967, 9.646, 19.894], [2.096, 2.527, 17.616], [10.185, 7.789, 21.501], [1.689, 0.977, 18.937], [7.649, 4.279, 21.684], [3.516, 6.022, 21.967], [7.319, 2.524, 23.495], [8.767, 6.027, 21.98], [0.928, 4.276, 23.073], [2.233, 9.839, 17.66], [4.931, 0.766, 21.489], [6.264, 3.865, 18.868], [4.881, 6.015, 23.446], [4.835, 7.746, 19.284], [6.737, 8.617, 14.069], [10.019, 7.684, 19.351], [7.705, 6.336, 16.959], [4.877, 2.522, 23.442], [2.437, 6.327, 11.31], [7.154, 2.704, 16.231], [0.934, 7.777, 23.084], [0.929, 0.776, 23.078], [3.795, 8.278, 17.554], [3.518, 9.523, 21.972], [7.324, 6.02, 23.504], [8.762, 2.528, 21.97], [3.799, 6.083, 19.832], [10.134, 9.535, 23.464], [3.512, 2.523, 21.966], [4.064, 3.455, 17.266], [4.087, 2.406, 14.829], [3.911, 0.754, 17.481], [5.313, 1.951, 16.347], [6.113, 6.745, 18.264], [6.174, 4.272, 23.072], [-0.255, 0.838, 19.32], [8.771, 9.528, 21.984], [2.403, 7.775, 21.688], [4.364, 4.25, 19.19], [1.955, 4.038, 18.948], [9.093, 5.958, 19.959], [3.235, 4.221, 15.139], [8.353, 0.057, 14.768], [8.546, 7.904, 18.027], [3.332, 0.046, 14.281], [1.425, 3.501, 15.962], [0.678, 5.87, 16.016], [7.469, 1.36, 12.623], [0.554, 6.257, 18.421], [6.377, 1.182, 18.251], [3.213, 6.024, 16.218], [9.92, 1.771, 15.759], [3.214, 3.8, 11.842], [9.299, 8.35, 13.835], [5.768, 3.084, 12.398], [4.176, 7.303, 11.372], [7.093, 5.133, 11.722], [0.666, 4.458, 11.777]]}, "run_times": ["melt and quench of 2 cells with the learned potential PET-MAD, 64 runs (161 atoms): 3,834 to 8,552 s each on 4 vCPUs (AMD EPYC).", "r²SCAN relaxation, 128 runs (161 atoms): 103 to 1,333 s each on 16 vCPUs (AMD EPYC, Intel Xeon).", "HSE06 single point, 4 runs (161 atoms): 414 to 574 s each on 16 vCPUs (AMD EPYC)."]}